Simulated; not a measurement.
{"formula": "TaNb2C2", "space_group": "R-3m", "property": "electric field gradients and quadrupole couplings", "method": {"name": "r²SCAN", "program": "dft", "known_error": "In our tests on 74 crystals, 83 quadrupole couplings of various elements lay typically 10% from the measured ones, and within 25% four times in five, though small ones can be far off."}, "notes": ["The gradients are for atoms at rest. Vzz is the tensor's principal value of largest size. A coupling is the size of eQVzz/h, for the isotope's tabulated quadrupole moment Q (Stone, IAEA, INDC(NDS)-0833, 2021).", "Spin–orbit coupling is left out, which can move the gradients at and beside Ta. In our tests it moved some heavy elements' by next to nothing, and Bi's in Bi₂Se₃ by over half."], "caution": "Some of these results are doubtful; see the notes after them.", "structure": {"cell": {"a": 3.152, "c": 22.476}, "sites": [["Ta", "3a", 0, 0, 0], ["Nb", "6c", 0, 0, 0.2216], ["C", "6c", 0, 0, 0.3914]], "relaxed_in": "r²SCAN", "starting_structure": "a calculated one from the Alexandria database"}, "values": {"sites": {"Ta": {"Vzz_1e21_V_per_m2": -5.38, "asymmetry": 0.0, "isotope": "181Ta", "quadrupole_coupling_size_MHz": 412, "highest_NQR_line_MHz": 88.3}, "Nb": {"Vzz_1e21_V_per_m2": -1.7, "asymmetry": 0.0, "Vzz_axis": "along c", "isotope": "93Nb", "quadrupole_coupling_size_MHz": 13.2, "highest_NQR_line_MHz": 2.2}, "C": {"Vzz_1e21_V_per_m2": -0.05, "asymmetry": 0.0}}}, "ground_state": {"method": "r²SCAN", "program": "dft", "energy_above_hull_meV_per_atom": 30, "magnetic_order": "none"}, "notes_on_the_results": {"notes": ["By Löwdin's projections, Nb's d orbitals hold 4.06 electrons, and dxy + dx²−y² − (dxz + dyz)/2 − dz² is −0.08, with z along the axis of Vzz. These counts move charge from anions to cations, so they compare only between sites with like neighbours, and to about 0.03 electron. A positive imbalance makes Vzz more positive, but uneven p orbitals, which aren't counted, often outweigh it.", "At Ta and C, a coarser mesh of k-points may change the gradient by up to a quarter, or by 0.04 × 10²¹ V/m² where it is small."]}, "run_times": {"this_property": ["r²SCAN single point with electric field gradients (5 atoms, 8,000 k-points): 10 s on 16 vCPUs (AMD EPYC).", "r²SCAN single point with electric field gradients (5 atoms, 3,200 k-points): 10 s on 4 vCPUs (AMD EPYC).", "r²SCAN single point (5 atoms, 1,728 k-points): 10 s on 4 vCPUs (AMD EPYC).", "Together these used 4.0 vCPU-minutes."]}}